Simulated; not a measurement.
{"formula": "Pd3Au2Sn8", "space_group": "Cmmm", "property": "Mössbauer parameters", "of": {"nucleus": "119Sn"}, "method": {"name": "r²SCAN", "program": "dft", "known_error": "In our tests its isomer shifts missed 27 measured ones by 0.12 mm/s on average, and its splittings were typically a quarter off, and too large for tin(II)."}, "notes": ["The parameters are for atoms at rest. Velocities are for the γ ray of 23.87 keV. The splitting has the sign of eQVzz, for the excited level's tabulated quadrupole moment Q of −132 mb (Stone, IAEA, INDC(NDS)-0833, 2021). A site's number counts its element's sites in the structure's order.", "The isomer shift is against CaSnO₃ or SnO₂, from the density at the nucleus by a straight line that is fitted to the measured shifts of 27 sites. How well it ranks similar crystals hasn't been tested.", "Spin–orbit coupling is left out, which can move the gradients at and beside Au and Sn. In our tests it moved some heavy elements' by next to nothing, and Bi's in Bi₂Se₃ by over half.", "The remaining notes are on the crystal's structure and ground state.", "r²SCAN puts grey tin, the reference for Sn, about 0.1 eV per atom too far below white tin, the metal (against the real difference in Mehl et al., arXiv:2010.07168). So a metal's formation energy can be about 0.1 eV too high for each Sn atom, as our fit to measured intermetallics also finds, with a wide scatter. That changes its energy above the hull only where elemental Sn is a competing phase."], "values": {"sites": {"Sn1": {"isomer_shift_mm_per_s": 2.39, "quadrupole_splitting_mm_per_s": -0.14, "Vzz_1e21_V_per_m2": 1.65, "asymmetry": 0.53, "Vzz_axis": "along a"}, "Sn2": {"isomer_shift_mm_per_s": 2.5, "quadrupole_splitting_mm_per_s": -0.39, "Vzz_1e21_V_per_m2": 4.32, "asymmetry": 0.75, "Vzz_axis": "along c"}, "Sn3": {"isomer_shift_mm_per_s": 2.49, "quadrupole_splitting_mm_per_s": -0.43, "Vzz_1e21_V_per_m2": 5.15, "asymmetry": {"from": 0.0, "to": 0.02}, "Vzz_axis": "towards a neighbouring Au"}}, "mean_isomer_shift_mm_per_s": 2.47}, "structure": {"cell": {"a": 9.39, "b": 13.767, "c": 4.593}, "sites": [["Pd", "2a", 0, 0, 0], ["Pd", "4h", 0.2489, 0, 0.5], ["Au", "4i", 0, 0.2562, 0], ["Sn", "4j", 0, 0.1249, 0.5], ["Sn", "4j", 0, 0.3849, 0.5], ["Sn", "8p", 0.249, 0.123, 0]], "relaxed_in": "r²SCAN", "starting_structure": "a calculated one from the Alexandria database"}, "ground_state": {"method": "r²SCAN", "program": "dft", "energy_above_hull_meV_per_atom": 132, "magnetic_order": "none"}, "notes_on_the_results": {"notes": ["At Sn1, a coarser mesh of k-points changes the quadrupole splitting by 0.02 mm/s.", "At Sn3, a coarser mesh of k-points changes the quadrupole splitting by 0.02 mm/s.", "By Löwdin's projections, Sn1's valence shell holds 1.57 s and 2.55 p electrons, of which the p orbital along the axis of Vzz holds 0.81 electrons, and the two across it 0.87 each on average; Sn2's valence shell holds 1.59 s and 2.47 p electrons, of which the p orbital along the axis of Vzz holds 0.81 electrons, and the two across it 0.83 each on average; Sn3's valence shell holds 1.60 s and 2.50 p electrons, of which the p orbital along the axis of Vzz holds 0.81 electrons, and the two across it 0.84 each on average. These counts move charge from anions to cations, so they compare only between sites with like neighbours, and to about 0.03 electron. In our tests an imbalance of under 0.2 electron followed the gradient poorly. In a few test crystals an s electron was worth about +3.6 mm/s of shift, and a p electron −0.4.", "The remaining notes are on the crystal's structure and ground state.", "The crystal's relaxation began in space group P2/m with 13 atoms in the primitive cell, and ended within 0.03 Å of the higher symmetry of space group Cmmm."]}, "run_times": {"this_property": ["r²SCAN single point with electric field gradients, 2 runs (13 atoms): 37 s (288 k-points) and 50 s (616 k-points) on 16 vCPUs (Intel Xeon).", "r²SCAN single point (13 atoms, 288 k-points): 35 s on 16 vCPUs (Intel Xeon).", "Together these used 33 vCPU-minutes."]}}